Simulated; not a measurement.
{"formula": "Pd6SnSb2", "space_group": "P-62m", "property": "Bader charges", "method": {"name": "r²SCAN, with Bader's analysis of the density", "program": "our DFT code", "known_error": "In our tests on over 100 crystals, our DFT code's and VASP's mean charges of an element differed by 0.01 e in the median, and by about 0.3 e at most, in perchlorates, where our DFT code's match a calculation with all the electrons."}, "notes": ["Sites are numbered by element in the order of the structure's list, and are given only where an element's atoms differ by 0.05 e or more.", "A Bader charge is not an oxidation state: in a salt it's usually smaller, and in an alloy it also counts how the atoms share the space.", "Our own script averages the atoms' charges, and gives any maximum of the density on a bond between two like atoms of a non-metal or metalloid to those atoms.", "Electrons between the atoms, as in an electride, count as an atom's unless the density has a maximum there.", "The values leave out spin–orbit coupling."], "structure": {"cell": {"a": 7.457, "c": 3.213}, "sites": [["Pd", "3f", 0.3712, 0, 0], ["Pd", "3g", 0.7051, 0, 0.5], ["Sn", "1a", 0, 0, 0], ["Sb", "2d", "1/3", "2/3", 0.5]], "relaxed_in": "r²SCAN", "starting_structure": "a calculated one from the Alexandria database"}, "values": {"mean_charges_e": {"Pd": -0.28, "Sn": 0.7, "Sb": 0.48}, "charges_of_unlike_sites_e": {"Pd1": -0.23, "Pd2": -0.32}, "mean_basin_volumes_Å3": {"Pd": 17.1, "Sn": 16.0, "Sb": 18.1}}, "ground_state": {"method": "r²SCAN", "program": "our DFT code", "energy_above_hull_meV_per_atom": 17, "magnetic_order": "none"}, "run_times": {"this_property": ["Our DFT code, r²SCAN single point with Bader charges (9 atoms, 735 k-points): 43 s on 4 vCPUs (AMD EPYC)."]}}